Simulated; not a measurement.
{"formula": "YIrSn2", "space_group": "Cmcm", "property": "electric field gradients and quadrupole couplings", "method": {"name": "r²SCAN", "program": "dft", "known_error": "These runs use's own PAW data, which differ from the ground state's."}, "notes": ["The gradients are for atoms at rest. Vzz is the tensor's principal value of largest size. A coupling is the size of eQVzz/h, for the isotope's tabulated quadrupole moment Q (Stone, IAEA, INDC(NDS)-0833, 2021).", "Spin–orbit coupling is left out, which can move the gradients at and beside Ir and Sn. In our tests it moved some heavy elements' by next to nothing, and Bi's in Bi₂Se₃ by over half."], "caution": "Some of these results are doubtful; see the notes after them.", "values": {"sites": {"Y": {"Vzz_1e21_V_per_m2": -7.02, "asymmetry": 0.86}, "Ir": {"Vzz_1e21_V_per_m2": 12.2, "asymmetry": 0.58, "Vzz_axis": "along c", "isotope": "191Ir", "quadrupole_coupling_size_MHz": 242, "highest_NQR_line_MHz": 128}, "Sn": {"Vzz_1e21_V_per_m2": 14.2, "asymmetry": 0.47}}}, "structure": {"cell": {"a": 4.384, "b": 10.763, "c": 7.409}, "sites": [["Y", "4c", 0, 0.0736, 0.25], ["Ir", "4c", 0, 0.7973, 0.25], ["Sn", "8f", 0, 0.3596, 0.0434]], "relaxed_in": "r²SCAN", "starting_structure": "a calculated one from the Alexandria database"}, "ground_state": {"method": "r²SCAN", "program": "dft", "energy_above_hull_meV_per_atom": 33, "magnetic_order": "none"}, "notes_on_the_results": {"notes": ["By Löwdin's projections in the DFT code, Ir's d orbitals hold 8.21 electrons, and dxy + dx²−y² − (dxz + dyz)/2 − dz² is +0.12, with z along the axis of Vzz. These counts move charge from anions to cations, so they compare only between sites with like neighbours, and to about 0.03 electron. A positive imbalance makes Vzz more positive, but uneven p orbitals, which aren't counted, often outweigh it.", "The gradient at Ir is less sure than the known error says.", "At Y and Sn, a coarser mesh of k-points may change the gradient by up to a quarter, or by 0.04 × 10²¹ V/m² where it is small.", "Where the asymmetry is near 1, Vzz's sign and axis say little."]}, "run_times": {"this_property": ["r²SCAN single point with electric field gradients (8 atoms, 2,240 k-points): 91 s on 4 vCPUs (Intel Xeon).", "r²SCAN single point with electric field gradients on a coarser k-mesh as a check (8 atoms, 1,080 k-points): 41 s on 4 vCPUs (AMD EPYC).", "r²SCAN single point (8 atoms, 540 k-points): 50 s on 4 vCPUs (Intel Xeon).", "Together these used 12 vCPU-minutes."]}}